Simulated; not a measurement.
{"formula": "Bi3TaO7", "space_group": "C222_1", "property": "surface energy and band edges", "of": {"face": "(0 1 0)", "termination": "O (out of 4 O), with 2 Bi at 1.19 Å, 3 O (out of 4 O) at 2.54 Å and 2 O at 2.73 Å beneath it as cut"}, "method": {"name": "r²SCAN on a slab, with HSE06 for the band edges that are marked so", "program": "dft", "known_error": "In our tests on ten faces, ionisation energies were on average 0.4 eV off in HSE06 and 0.8 in r²SCAN, and up to 1.1 and 1.7 too low (MgO), and seven faces' affinities 0.3 and 0.4 eV off on average, and up to 0.9 and 1.2; the surface energy is untested."}, "notes": ["The band edges are the crystal's own, and leave out the face's states in the gap.", "The cut isn't flat, but goes round some atoms.", "The slab is bare and stoichiometric. A learned potential (PET-OMat) chose its cut and starting positions, from which r²SCAN relaxed it, with its middle held. A reconstruction may have been missed.", "The remaining notes are on the crystal's structure and ground state.", "With spin–orbit coupling a gap in r²SCAN is usually too narrow, so it needn't be nearer the real one than the gap without."], "caution": "The crystal's structure or ground state is in some doubt; see the notes after the results.", "structure": {"cell": {"a": 7.876, "b": 10.931, "c": 7.608}, "sites": [["Bi", "4a", 0.0475, 0, 0], ["Bi", "8c", 0.2388, 0.2553, 0.7573], ["Ta", "4a", 0.5052, 0, 0], ["O", "4b", 0, 0.1354, 0.25], ["O", "4b", 0, 0.5527, 0.25], ["O", "4b", 0, 0.863, 0.25], ["O", "8c", 0.161, 0.3701, 0.0518], ["O", "8c", 0.2027, 0.3855, 0.4612]], "relaxed_in": "r²SCAN", "starting_structure": "a calculated one from the Alexandria database", "slab": {"atoms": 66, "thickness_A": 16.4, "surface_cell": {"a": 7.61, "b": 7.88, "gamma": 90.0}}}, "values": {"surface_energy_J_per_m2": 0.47, "ionisation_energy_eV": 5.09, "electron_affinity_eV": 2.34, "ionisation_energy_hse06_eV": 5.51, "electron_affinity_hse06_eV": 2.11, "gap_at_face_eV": 2.15, "filled_surface_states_above_valence_top_eV": 0.18, "empty_surface_states_below_conduction_bottom_eV": 0.43, "tensile_surface_stress_averaged_over_directions_N_per_m": 0.3, "outer_atoms_move_out_from_slab_middle_A": {"O": -0.5}}, "ground_state": {"method": "r²SCAN", "program": "dft", "energy_above_hull_meV_per_atom": 20, "magnetic_order": "none"}, "notes_on_the_results": {"notes": ["The cut breaks 20.0 Bi–O (2.44 to 2.68 Å) bonds per nm², besides 6.7 Bi–O (2.82 Å) contacts, for the two new faces together.", "The values leave out spin–orbit coupling, which takes the crystal's gap from 2.76 to 2.35 eV, and can move both band edges.", "The remaining notes are on the crystal's structure and ground state.", "The crystal lies 20 meV per atom above another structure of this formula, one built by analogy with a form of Gd₃TaO₇, in space group P-1.", "Without spin–orbit coupling, a wide gap in r²SCAN of an oxide of Bi is typically within about 10% of the measured edge of absorption."]}, "run_times": {"this_property": ["The learned potential PET-OMat, first guess at the structure, which DFT may not use (22 atoms): 12 s on 4 vCPUs (AMD EPYC).", "The learned potential PET-OMat, screening and relaxations of candidate slabs, 4 runs: from 3.7 min (at most 128 atoms, 1 face) to 14 min (at most 128 atoms, 13 faces) on 16 vCPUs (AMD EPYC), summing to 28 min.", "r²SCAN relaxation in a fixed cell, 2 runs (44 atoms, 9 k-points, cell with vacuum): 1.7 min (7 steps) and 3.2 min (8 steps) on 4 vCPUs (Intel Xeon).", "r²SCAN relaxation in a fixed cell (66 atoms, 9 k-points, cell with vacuum, 8 steps): 5 s on one H100 GPU.", "r²SCAN relaxation in a fixed cell, 3 runs (9 k-points, cell with vacuum): from 39 s (44 atoms, 7 steps) to 84 s (66 atoms, 9 steps) on 16 vCPUs, summing to 3.4 min.", "r²SCAN single point, 12 runs: from 12 s (22 atoms, 36 k-points) to 92 s (66 atoms, 9 k-points, cell with vacuum) on 4 vCPUs, summing to 9.7 min.", "r²SCAN single point (66 atoms, 9 k-points, cell with vacuum): 20 s on 16 vCPUs (Intel Xeon).", "r²SCAN single point with band energies (66 atoms, 9 k-points, bands at 16 k-points, cell with vacuum): 4 s on one H100 GPU.", "r²SCAN single point with band energies, 2 runs (22 atoms, bands at 1 k-point): 15 s (45 k-points) and 19 s (3×3×3 k-mesh) on 4 vCPUs (Intel Xeon).", "r²SCAN single point with band energies, 2 runs (66 atoms, 9 k-points, cell with vacuum): 41 s (bands at 20 k-points) and 85 s (bands at 16 k-points) on 16 vCPUs.", "HSE06 single point with band energies (22 atoms, 45 k-points, bands at 5 k-points): 79 s on 16 vCPUs (AMD EPYC).", "HSE06 single point, 3 runs (44 atoms, 4 k-points, cell with vacuum): 35 to 77 s each on 16 vCPUs, summing to 2.8 min.", "Together these used 11 vCPU-hours and 10 s of an H100.", "These runs were for 3 cuts of its faces together."]}}